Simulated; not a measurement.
{"formula": "In(IO3)3", "space_group": "R-3", "property": "electric field gradients and quadrupole couplings", "method": {"name": "r²SCAN+rVV10", "program": "dft", "known_error": "In our tests on 74 crystals, 83 quadrupole couplings of various elements lay typically 10% from the measured ones, and within 25% four times in five, though small ones can be far off."}, "notes": ["The gradients are for atoms at rest. Vzz is the tensor's principal value of largest size. A coupling is the size of eQVzz/h, for the isotope's tabulated quadrupole moment Q (Stone, IAEA, INDC(NDS)-0833, 2021). A site's number counts its element's sites in the structure's order.", "Spin–orbit coupling is left out, which can move the gradients at and beside In and I. In our tests it moved some heavy elements' by next to nothing, and Bi's in Bi₂Se₃ by over half.", "The remaining notes are on the crystal's structure and ground state.", "The gap in r²SCAN+rVV10 is typically 20 to 30% too narrow, by our tests."], "structure": {"cell": {"a": 9.715, "c": 14.076}, "sites": [["In", "6c", 0, 0, 0.1766], ["I", "18f", 0.0049, 0.2971, 0.5822], ["O", "18f", 0.0311, 0.1862, 0.2728], ["O", "18f", 0.0301, 0.7547, 0.5432], ["O", "18f", 0.0454, 0.201, 0.9086]], "relaxed_in": "r²SCAN+rVV10", "starting_structure": "a measured one from the Crystallography Open Database"}, "values": {"sites": {"In": {"Vzz_1e21_V_per_m2": 1.89, "asymmetry": 0.0, "isotope": "115In", "quadrupole_coupling_size_MHz": 35.2, "highest_NQR_line_MHz": 5.87}, "I": {"Vzz_1e21_V_per_m2": -58.3, "asymmetry": 0.16, "Vzz_axis": "at 61° to its shortest bond (to O)", "isotope": "127I", "quadrupole_coupling_size_MHz": 970, "highest_NQR_line_MHz": 290}, "O1": {"Vzz_1e21_V_per_m2": 13.8, "asymmetry": 0.2, "isotope": "17O", "quadrupole_coupling_size_MHz": 8.52, "highest_NQR_line_MHz": 2.54}, "O2": {"Vzz_1e21_V_per_m2": 14.9, "asymmetry": 0.26, "isotope": "17O", "quadrupole_coupling_size_MHz": 9.24, "highest_NQR_line_MHz": 2.74}, "O3": {"Vzz_1e21_V_per_m2": 15.2, "asymmetry": 0.36, "isotope": "17O", "quadrupole_coupling_size_MHz": 9.43, "highest_NQR_line_MHz": 2.76}}}, "ground_state": {"method": "r²SCAN+rVV10", "program": "dft", "energy_above_hull_meV_per_atom": 0, "magnetic_order": "none"}, "notes_on_the_results": {"notes": ["By Löwdin's projections, I's p orbital along the axis of Vzz holds 1.17 electrons, and the two across it 0.83 each on average. These counts move charge from anions to cations, so they compare only between sites with like neighbours, and to about 0.03 electron. In our tests such counts followed large changes of a gradient, but not always those of about 10%."]}, "run_times": {"this_property": ["r²SCAN+rVV10 single point with electric field gradients (26 atoms, 108 k-points): 10 s on 16 vCPUs (AMD EPYC).", "r²SCAN+rVV10 single point (26 atoms, 108 k-points): 17 s on 16 vCPUs (AMD EPYC).", "Together these used 7.2 vCPU-minutes."]}}